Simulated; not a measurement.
{"material": "TiN(001) on ZnTiO₃(0001) (ilmenite structure)", "family": "metal films on oxides and halides", "design": {"metal": "TiN(001)", "substrate": "ZnTiO3(0001)"}, "interface": "TiN(001) on ZnTiO₃(0001) (ilmenite structure)", "metal_structure": "rock salt", "model": "A clean film on a clean face, at 0 K. It is strained to a common cell with at least six of its atoms to a layer, and never to a smaller one or a multiple of that, even where the two lattices match, so it usually meets the face at many different sites. The work of adhesion is the work to part them, or twice the metal's surface energy if that is less. The contact angle follows from it by the Young–Dupré equation.", "method": "r²SCAN+rVV10 with PAW at 450 eV, in the DFT code. The learned potential PET-MAD searched for the face's reconstruction and the film's placing, and DFT relaxed the lowest that it found, with the ceramic's lower half held and the film's outer layers rigid. There is no dipole correction. Each material's crystal and surface energy, and an insulator's band edges, were calculated once beforehand, and aren't among this design's timed runs.", "check_against_measurements": {"summary": "The work of adhesion was compared with published wetting, mostly read at second hand (Harding 1970, Ogino 1973, Li 1992, Gladkikh 2015, and others). Nearly all is of liquid drops, whose works were divided by 0.78, the median ratio of the liquids' measured tensions to the calculated surface energies. On 46 pairs, changes were 0.73 J/m² off, against 0.84 for predicting none, but changes of substrate alone were no better than predicting none, and Fe, Co and Ni on silica came out about 1 J/m² too low. So the least change is supported only for a change of metal. A single contact angle, fitted to all pairs, does better, at 0.60. Pairs that reacted in the laboratory were left out, though some are allowed here, such as Ti on MgO. The angle was not scored, and the height and the barrier are unchecked. Three pairs that were found later, on Y₂O₃ and BaTiO₃, were missed by 0.4 to 0.6 J/m², and leave those figures nearly as they are. Only 16 of the listed crystals were compared, so the rest are unchecked, as are films of Sb, Bi and compounds.", "properties": {"work of adhesion": {"bar": "missed, with an error in a change of 0.73 J/m² where at most 0.45 was allowed, and 73% of signs right where 80% were needed", "least_change_taken_as_resolved": "0.8 J/m²"}}, "failed": {"a work of adhesion's change between two substrates": "an error in a change of 0.68 J/m², against a bar of 0.45 and 0.60 for predicting no change"}}, "warnings": ["A barrier below about 1 eV may be no barrier at all, since r²SCAN's Fermi level stops near its own conduction edge, which lies up to 0.8 eV below HSE06's.", "There is no Hubbard U, and no spin unless the metal is a magnet, so electrons that pass to the oxide's cations are poorly described.", "The film is perfectly ordered, and none of its elements is let gather at a face. Its contact angle is only formal."], "work_of_adhesion_J_per_m2": 0.99, "work_to_part_J_per_m2": 0.99, "work_to_part_before_sides_relax_J_per_m2": 1.4, "work_to_part_by_PET_MAD_J_per_m2": 0.58, "given_back_as_sides_relax_J_per_m2": {"film": 0.17, "ceramic": 0.25}, "contact_angle_degrees": 117, "metal_surface_energy_J_per_m2": 1.78, "ceramic_surface_energy_mean_of_both_faces_J_per_m2": 0.95, "first_layer_above_highest_ceramic_atom_angstrom": 2.08, "first_layer_to_nearest_ceramic_atom": {"N–Zn": {"least_angstrom": 2.0, "mean_angstrom": 2.95, "film_atoms": 12, "film_atoms_near_the_least": 3, "near_means_within_angstrom": 0.35}, "N–O": {"least_angstrom": 2.76, "mean_angstrom": 2.91, "film_atoms": 12, "film_atoms_near_the_least": 12, "near_means_within_angstrom": 0.35}, "N–Ti": {"least_angstrom": 3.59, "mean_angstrom": 3.9, "film_atoms": 12, "film_atoms_near_the_least": 7, "near_means_within_angstrom": 0.35}, "Ti–Zn": {"least_angstrom": 2.62, "mean_angstrom": 2.98, "film_atoms": 12, "film_atoms_near_the_least": 4, "near_means_within_angstrom": 0.35}, "Ti–O": {"least_angstrom": 2.41, "mean_angstrom": 2.8, "film_atoms": 12, "film_atoms_near_the_least": 6, "near_means_within_angstrom": 0.35}, "Ti–Ti": {"least_angstrom": 3.63, "mean_angstrom": 3.95, "film_atoms": 12, "film_atoms_near_the_least": 7, "near_means_within_angstrom": 0.35}}, "in_the_top_angstrom_of_a_cell_of_the_bare_face": "1 Zn and 3 O", "area_angstrom2": 110.9, "film_principal_strains": [0.0371, -0.0021], "angle_as_laid_between_film_shortest_in_plane_bond_and_face_shortest_repeat_degrees": 0.0, "k_mesh": [3, 2, 1], "electron_barrier_with_HSE06_edges_eV": 0.87, "ceramic_HSE06_gap_on_its_mesh_eV": 4.86, "barrier_range_over_the_middle_atoms_eV": 0.3, "barrier_definition": "The bulk's HSE06 conduction edge, lined up on the electrostatic potential at the slab's middle atoms, less the slab's r²SCAN+rVV10 Fermi level. The range is the span of those atoms' line-ups. That span is between single sites of a thin, relaxed slab, and isn't the mean's error. In 173 test designs the innermost atoms alone moved the mean by at most about 0.25 eV.", "bulk_HSE06_and_r2SCAN_edges_seconds_on_16_CPUs": 42, "crystals": ["ZnTiO₃ is indexed in R-3, with a = 5.060 Å, c = 13.821 Å, as DFT relaxed it. It started from the Materials Project's entry mp-14142, which PET-MAD relaxed first."], "structure_relaxed_by_PET_MAD": {"cell_angstrom": [[0.0, 8.764, 0.0], [-12.649, 4.382, 0.0], [0.0, 0.0, 27.084]], "elements": ["Zn", "Zn", "Zn", "Zn", "Zn", "O", "O", "O", "O", "O", "O", "O", "O", "O", "O", "O", "O", "O", "O", "O", "Ti", "Ti", "Ti", "Ti", "Ti", "Ti", "Ti", "Ti", "Ti", "Ti", "O", "O", "O", "O", "O", "O", "O", "O", "O", "O", "O", "O", "O", "O", "O", "Zn", "Zn", "Zn", "Zn", "Zn", "Zn", "Zn", "Zn", "Zn", "Zn", "O", "O", "O", "O", "O", "O", "O", "O", "O", "O", "O", "O", "O", "O", "O", "Ti", "Ti", "Ti", "Ti", "Ti", "Ti", "Ti", "Ti", "Ti", "Ti", "O", "O", "O", "O", "O", "O", "O", "O", "O", "O", "O", "O", "O", "O", "O", "Zn", "Zn", "Zn", "Zn", "Zn", "Ti", "Ti", "Ti", "Ti", "Ti", "Ti", "Ti", "Ti", "Ti", "Ti", "Ti", "Ti", "N", "N", "N", "N", "N", "N", "N", "N", "N", "N", "N", "N", "Ti", "Ti", "Ti", "Ti", "Ti", "Ti", "Ti", "Ti", "Ti", "Ti", "Ti", "Ti", "N", "N", "N", "N", "N", "N", "N", "N", "N", "N", "N", "N", "Ti", "Ti", "Ti", "Ti", "Ti", "Ti", "Ti", "Ti", "Ti", "Ti", "Ti", "Ti", "N", "N", "N", "N", "N", "N", "N", "N", "N", "N", "N", "N", "Ti", "Ti", "Ti", "Ti", "Ti", "Ti", "Ti", "Ti", "Ti", "Ti", "Ti", "Ti", "N", "N", "N", "N", "N", "N", "N", "N", "N", "N", "N", "N"], "positions_angstrom": [[-7.589, 4.385, 5.5], [-10.118, 8.767, 5.5], [-12.648, 4.385, 5.5], [-2.529, 4.385, 5.5], [-5.059, 8.767, 5.5], [-6.703, 6.012, 5.746], [-9.233, 10.393, 5.746], [-11.763, 6.012, 5.746], [-1.644, 6.012, 5.746], [-4.174, 1.63, 5.746], [-6.908, 8.719, 5.747], [-9.438, 4.337, 5.747], [-11.968, 8.719, 5.747], [-1.849, 8.719, 5.747], [-4.379, 4.337, 5.747], [-9.151, 7.189, 5.749], [-11.68, 11.571, 5.749], [-1.561, 2.807, 5.749], [-4.091, 7.189, 5.749], [-6.621, 2.807, 5.749], [-5.059, 5.846, 6.578], [-7.589, 10.228, 6.578], [-10.118, 5.846, 6.578], [-12.648, 10.228, 6.578], [-2.529, 1.464, 6.578], [-7.59, 7.306, 7.065], [-10.12, 11.687, 7.065], [-0.0, 2.924, 7.065], [-2.53, 7.306, 7.065], [-5.06, 2.924, 7.065], [-5.917, 7.166, 7.934], [-8.446, 11.547, 7.934], [-10.976, 7.166, 7.934], [-0.857, 7.166, 7.934], [-3.387, 2.784, 7.934], [-3.481, 5.926, 7.933], [-6.011, 10.308, 7.933], [-8.541, 5.926, 7.933], [-11.071, 10.308, 7.933], [-0.952, 1.545, 7.933], [-5.773, 4.441, 7.935], [-8.302, 8.822, 7.935], [-10.832, 4.441, 7.935], [-0.713, 4.441, 7.935], [-3.243, 8.822, 7.935], [-7.589, 4.382, 8.788], [-10.119, 8.764, 8.788], [0.0, 0.0, 8.788], [-2.53, 4.382, 8.788], [-5.06, 8.764, 8.788], [-5.083, 5.845, 9.447], [-7.575, 10.244, 9.469], [-10.133, 5.863, 9.483], [0.015, 5.839, 9.429], [-2.524, 1.476, 9.463], [-9.262, 7.403, 10.492], [-11.797, 11.846, 10.384], [-1.636, 3.03, 10.429], [-4.221, 7.446, 10.378], [-6.721, 3.103, 10.379], [-6.773, 5.836, 10.643], [-9.426, 10.148, 10.296], [-11.884, 5.833, 10.547], [-1.778, 5.794, 10.395], [-4.359, 10.175, 10.342], [-6.649, 8.676, 10.416], [-9.142, 4.36, 10.41], [-11.734, 8.666, 10.477], [-1.54, 8.728, 10.388], [-4.123, 4.301, 10.37], [-7.586, 7.4, 11.362], [-10.082, 11.649, 11.203], [-0.052, 2.958, 11.37], [-2.509, 7.336, 11.214], [-5.083, 2.898, 11.241], [-7.677, 4.402, 11.781], [-10.086, 8.77, 11.719], [0.044, 8.77, 11.731], [-2.618, 4.412, 11.676], [-4.989, 8.766, 11.676], [-8.428, 8.756, 12.53], [-11.003, 4.116, 12.652], [-0.976, 4.243, 12.611], [-3.348, 8.643, 12.503], [-6.055, 4.11, 12.742], [-6.068, 7.574, 12.756], [-8.509, 2.907, 12.448], [-11.024, 7.615, 12.862], [-1.013, 7.422, 12.535], [-3.44, 3.025, 12.533], [-8.37, 5.813, 12.84], [-10.8, 10.311, 12.46], [-0.548, 1.476, 12.816], [-3.376, 5.899, 12.486], [-5.586, 10.283, 12.551], [-5.275, 5.841, 12.704], [-7.376, 10.266, 13.13], [-10.304, 5.845, 13.084], [-0.005, 5.84, 12.558], [-2.48, 1.475, 13.138], [-4.395, 14.538, 15.448], [-2.333, 12.42, 15.389], [-0.238, 10.162, 15.267], [-10.806, 16.751, 15.263], [-8.581, 14.541, 15.281], [-6.509, 12.413, 15.307], [-4.495, 10.168, 15.366], [-2.332, 16.646, 15.37], [-0.233, 14.527, 15.459], [-10.779, 12.306, 15.313], [-8.736, 18.899, 15.433], [-6.523, 16.674, 15.291], [-2.317, 14.535, 15.293], [-0.237, 12.358, 15.3], [-10.767, 14.528, 15.172], [-8.663, 16.72, 15.27], [-6.505, 14.543, 15.237], [-4.432, 12.368, 15.3], [-2.37, 10.162, 15.192], [-0.227, 7.949, 15.282], [-10.785, 18.912, 15.266], [-8.659, 12.351, 15.266], [-6.603, 10.158, 15.156], [-4.431, 16.715, 15.29], [-4.457, 16.756, 17.381], [-2.332, 14.537, 17.42], [-0.211, 12.293, 17.384], [-10.772, 18.897, 17.396], [-8.668, 16.693, 17.356], [-6.566, 14.541, 17.374], [-4.458, 12.32, 17.39], [-2.338, 10.154, 17.362], [-0.219, 8.01, 17.374], [-10.765, 14.546, 17.337], [-8.655, 12.372, 17.354], [-6.567, 10.157, 17.358], [-4.444, 14.538, 17.395], [-2.334, 12.341, 17.364], [-0.228, 10.151, 17.321], [-10.768, 16.714, 17.328], [-8.659, 14.533, 17.33], [-6.553, 12.349, 17.335], [-4.454, 10.156, 17.349], [-2.335, 16.731, 17.349], [-0.225, 14.533, 17.399], [-10.765, 12.349, 17.329], [-8.667, 18.913, 17.381], [-6.555, 16.728, 17.328], [-4.443, 14.537, 19.472], [-2.335, 12.346, 19.472], [-0.227, 10.155, 19.472], [-10.768, 16.728, 19.472], [-8.66, 14.537, 19.472], [-6.552, 12.346, 19.472], [-4.443, 10.155, 19.472], [-2.335, 16.728, 19.472], [-0.227, 14.537, 19.472], [-10.768, 12.346, 19.472], [-8.66, 18.918, 19.472], [-6.552, 16.728, 19.472], [-2.335, 14.537, 19.472], [-0.227, 12.346, 19.472], [-10.768, 14.537, 19.472], [-8.66, 16.728, 19.472], [-6.552, 14.537, 19.472], [-4.443, 12.346, 19.472], [-2.335, 10.155, 19.472], [-0.227, 7.964, 19.472], [-10.768, 18.918, 19.472], [-8.66, 12.346, 19.472], [-6.552, 10.155, 19.472], [-4.443, 16.728, 19.472], [-4.443, 16.728, 21.584], [-2.335, 14.537, 21.584], [-0.227, 12.346, 21.584], [-10.768, 18.918, 21.584], [-8.66, 16.728, 21.584], [-6.552, 14.537, 21.584], [-4.443, 12.346, 21.584], [-2.335, 10.155, 21.584], [-0.227, 7.964, 21.584], [-10.768, 14.537, 21.584], [-8.66, 12.346, 21.584], [-6.552, 10.155, 21.584], [-4.443, 14.537, 21.584], [-2.335, 12.346, 21.584], [-0.227, 10.155, 21.584], [-10.768, 16.728, 21.584], [-8.66, 14.537, 21.584], [-6.552, 12.346, 21.584], [-4.443, 10.155, 21.584], [-2.335, 16.728, 21.584], [-0.227, 14.537, 21.584], [-10.768, 12.346, 21.584], [-8.66, 18.918, 21.584], [-6.552, 16.728, 21.584]]}, "structure_relaxed_by_DFT": {"cell_angstrom": [[0.0, 8.764, 0.0], [-12.649, 4.382, 0.0], [0.0, 0.0, 27.084]], "elements": ["Zn", "Zn", "Zn", "Zn", "Zn", "O", "O", "O", "O", "O", "O", "O", "O", "O", "O", "O", "O", "O", "O", "O", "Ti", "Ti", "Ti", "Ti", "Ti", "Ti", "Ti", "Ti", "Ti", "Ti", "O", "O", "O", "O", "O", "O", "O", "O", "O", "O", "O", "O", "O", "O", "O", "Zn", "Zn", "Zn", "Zn", "Zn", "Zn", "Zn", "Zn", "Zn", "Zn", "O", "O", "O", "O", "O", "O", "O", "O", "O", "O", "O", "O", "O", "O", "O", "Ti", "Ti", "Ti", "Ti", "Ti", "Ti", "Ti", "Ti", "Ti", "Ti", "O", "O", "O", "O", "O", "O", "O", "O", "O", "O", "O", "O", "O", "O", "O", "Zn", "Zn", "Zn", "Zn", "Zn", "Ti", "Ti", "Ti", "Ti", "Ti", "Ti", "Ti", "Ti", "Ti", "Ti", "Ti", "Ti", "N", "N", "N", "N", "N", "N", "N", "N", "N", "N", "N", "N", "Ti", "Ti", "Ti", "Ti", "Ti", "Ti", "Ti", "Ti", "Ti", "Ti", "Ti", "Ti", "N", "N", "N", "N", "N", "N", "N", "N", "N", "N", "N", "N", "Ti", "Ti", "Ti", "Ti", "Ti", "Ti", "Ti", "Ti", "Ti", "Ti", "Ti", "Ti", "N", "N", "N", "N", "N", "N", "N", "N", "N", "N", "N", "N", "Ti", "Ti", "Ti", "Ti", "Ti", "Ti", "Ti", "Ti", "Ti", "Ti", "Ti", "Ti", "N", "N", "N", "N", "N", "N", "N", "N", "N", "N", "N", "N"], "positions_angstrom": [[-7.589, 4.385, 5.5], [-10.118, 8.767, 5.5], [-12.648, 4.385, 5.5], [-2.529, 4.385, 5.5], [-5.059, 8.767, 5.5], [-6.703, 6.012, 5.746], [-9.233, 10.393, 5.746], [-11.763, 6.012, 5.746], [-1.644, 6.012, 5.746], [-4.174, 1.63, 5.746], [-6.908, 8.719, 5.747], [-9.438, 4.337, 5.747], [-11.968, 8.719, 5.747], [-1.849, 8.719, 5.747], [-4.379, 4.337, 5.747], [-9.151, 7.189, 5.749], [-11.68, 11.571, 5.749], [-1.561, 2.807, 5.749], [-4.091, 7.189, 5.749], [-6.621, 2.807, 5.749], [-5.059, 5.846, 6.578], [-7.589, 10.228, 6.578], [-10.118, 5.846, 6.578], [-12.648, 10.228, 6.578], [-2.529, 1.464, 6.578], [-7.59, 7.306, 7.065], [-10.12, 11.687, 7.065], [-0.0, 2.924, 7.065], [-2.53, 7.306, 7.065], [-5.06, 2.924, 7.065], [-5.917, 7.166, 7.934], [-8.446, 11.547, 7.934], [-10.976, 7.166, 7.934], [-0.857, 7.166, 7.934], [-3.387, 2.784, 7.934], [-3.481, 5.926, 7.933], [-6.011, 10.308, 7.933], [-8.541, 5.926, 7.933], [-11.071, 10.308, 7.933], [-0.952, 1.545, 7.933], [-5.773, 4.441, 7.935], [-8.302, 8.822, 7.935], [-10.832, 4.441, 7.935], [-0.713, 4.441, 7.935], [-3.243, 8.822, 7.935], [-7.589, 4.382, 8.788], [-10.119, 8.764, 8.788], [0.0, 0.0, 8.788], [-2.53, 4.382, 8.788], [-5.06, 8.764, 8.788], [-5.081, 5.846, 9.497], [-7.563, 10.236, 9.524], [-10.137, 5.861, 9.523], [0.016, 5.838, 9.495], [-2.529, 1.477, 9.508], [-9.257, 7.419, 10.438], [-11.787, 11.86, 10.338], [-1.646, 3.05, 10.379], [-4.219, 7.461, 10.348], [-6.708, 3.101, 10.349], [-6.786, 5.826, 10.586], [-9.426, 10.15, 10.249], [-11.9, 5.816, 10.484], [-1.814, 5.79, 10.346], [-4.366, 10.168, 10.318], [-6.622, 8.668, 10.387], [-9.127, 4.357, 10.365], [-11.705, 8.654, 10.412], [-1.541, 8.72, 10.348], [-4.114, 4.296, 10.346], [-7.596, 7.391, 11.345], [-10.069, 11.648, 11.183], [-0.049, 2.961, 11.325], [-2.505, 7.336, 11.201], [-5.069, 2.902, 11.232], [-7.676, 4.41, 11.765], [-10.076, 8.776, 11.694], [0.049, 8.76, 11.712], [-2.606, 4.428, 11.685], [-4.988, 8.758, 11.682], [-8.41, 8.77, 12.477], [-10.996, 4.102, 12.627], [-0.95, 4.258, 12.547], [-3.335, 8.628, 12.485], [-6.052, 4.098, 12.702], [-6.086, 7.577, 12.732], [-8.504, 2.903, 12.403], [-11.033, 7.616, 12.801], [-1.007, 7.411, 12.488], [-3.429, 3.021, 12.5], [-8.386, 5.856, 12.744], [-10.781, 10.315, 12.413], [-0.54, 1.499, 12.736], [-3.394, 5.904, 12.476], [-5.54, 10.285, 12.549], [-5.293, 5.842, 12.749], [-7.344, 10.279, 13.128], [-10.329, 5.849, 13.085], [0.036, 5.856, 12.726], [-2.459, 1.471, 13.113], [-4.39, 14.539, 15.352], [-2.342, 12.458, 15.29], [-0.241, 10.178, 15.183], [-10.812, 16.794, 15.169], [-8.577, 14.564, 15.197], [-6.517, 12.466, 15.204], [-4.53, 10.177, 15.25], [-2.337, 16.617, 15.253], [-0.242, 14.52, 15.378], [-10.785, 12.278, 15.194], [-8.752, 18.878, 15.331], [-6.514, 16.645, 15.183], [-2.317, 14.537, 15.206], [-0.25, 12.349, 15.232], [-10.769, 14.534, 15.097], [-8.672, 16.724, 15.207], [-6.492, 14.546, 15.131], [-4.435, 12.365, 15.225], [-2.374, 10.169, 15.11], [-0.238, 7.97, 15.206], [-10.797, 18.913, 15.178], [-8.664, 12.366, 15.197], [-6.614, 10.158, 15.085], [-4.433, 16.728, 15.211], [-4.46, 16.793, 17.295], [-2.333, 14.554, 17.333], [-0.215, 12.268, 17.304], [-10.78, 18.921, 17.302], [-8.666, 16.689, 17.282], [-6.557, 14.549, 17.27], [-4.465, 12.293, 17.305], [-2.349, 10.151, 17.238], [-0.219, 8.048, 17.282], [-10.76, 14.537, 17.219], [-8.659, 12.39, 17.265], [-6.572, 10.162, 17.238], [-4.444, 14.544, 17.295], [-2.341, 12.35, 17.267], [-0.23, 10.159, 17.236], [-10.772, 16.722, 17.233], [-8.658, 14.542, 17.244], [-6.559, 12.358, 17.238], [-4.458, 10.162, 17.254], [-2.339, 16.734, 17.249], [-0.229, 14.541, 17.302], [-10.769, 12.353, 17.227], [-8.673, 18.918, 17.276], [-6.559, 16.732, 17.231], [-4.448, 14.542, 19.373], [-2.34, 12.351, 19.373], [-0.232, 10.16, 19.373], [-10.772, 16.733, 19.373], [-8.664, 14.542, 19.373], [-6.556, 12.351, 19.373], [-4.448, 10.16, 19.373], [-2.34, 16.733, 19.373], [-0.232, 14.542, 19.373], [-10.772, 12.351, 19.373], [-8.664, 18.924, 19.373], [-6.556, 16.733, 19.373], [-2.34, 14.542, 19.373], [-0.232, 12.351, 19.373], [-10.772, 14.542, 19.373], [-8.664, 16.733, 19.373], [-6.556, 14.542, 19.373], [-4.448, 12.351, 19.373], [-2.34, 10.16, 19.373], [-0.232, 7.969, 19.373], [-10.772, 18.924, 19.373], [-8.664, 12.351, 19.373], [-6.556, 10.16, 19.373], [-4.448, 16.733, 19.373], [-4.448, 16.733, 21.486], [-2.34, 14.542, 21.486], [-0.232, 12.351, 21.486], [-10.772, 18.924, 21.486], [-8.664, 16.733, 21.486], [-6.556, 14.542, 21.486], [-4.448, 12.351, 21.486], [-2.34, 10.16, 21.486], [-0.232, 7.969, 21.486], [-10.772, 14.542, 21.486], [-8.664, 12.351, 21.486], [-6.556, 10.16, 21.486], [-4.448, 14.542, 21.486], [-2.34, 12.351, 21.486], [-0.232, 10.16, 21.486], [-10.772, 16.733, 21.486], [-8.664, 14.542, 21.486], [-6.556, 12.351, 21.486], [-4.448, 10.16, 21.486], [-2.34, 16.733, 21.486], [-0.232, 14.542, 21.486], [-10.772, 12.351, 21.486], [-8.664, 18.924, 21.486], [-6.556, 16.733, 21.486]]}, "notes_on_the_results": {"warnings": ["The ceramic's top, from which the height is taken, is at its highest Zn, and 0.34 Å above the bare face's. Of the atoms in its outer 1 Å, 3 of 5 Zn have risen by 0.30 to 0.34 Å, 5 of 15 O have risen by 0.15 to 0.25 Å and 2 of 15 O have sunk by 0.13 to 0.14 Å. The rest have kept their heights within 0.1 Å."]}, "run_times": ["search of a film's placings with PET-MAD (196 atoms): 175 s on 16 vCPUs (AMD EPYC).", "r²SCAN+rVV10 relaxation of a slab, 5 runs (96 to 196 atoms): 58 to 508 s each on 16 vCPUs (AMD EPYC).", "r²SCAN+rVV10 levels of a slab (196 atoms): 88 s on 16 vCPUs (AMD EPYC)."]}